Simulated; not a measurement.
{"formula": "C18H18Eu2N2O22", "space_group": "P-1", "property": "electric field gradients and quadrupole couplings", "method": {"name": "r²SCAN+rVV10", "program": "dft", "known_error": "In our tests on 74 crystals, none a known magnet or with a U, 83 quadrupole couplings lay typically 10% from the measured ones, but small ones can be far off, and in four salts with nearly degenerate d orbitals Fe's Mössbauer splittings were mostly 1.6 to 3 times too large."}, "notes": ["The gradients are for atoms at rest. Vzz is the tensor's principal value of largest size. A coupling is the size of eQVzz/h, for the isotope's tabulated quadrupole moment Q (Stone, IAEA, INDC(NDS)-0833, 2021). A site's number counts its element's sites in the structure's order.", "Spin–orbit coupling is left out, which can move the gradients at and beside Eu. In our tests it moved some heavy elements' by next to nothing, and Bi's in Bi₂Se₃ by over half.", "The gradients are those of the magnetic state, whose order, uneven filling of the orbitals or slight distortion can give a site a gradient or an asymmetry that the structure's symmetry forbids. Where it makes a site's atoms differ, the largest is given. An NQR line leaves out the hyperfine field of that order, which would split it.", "Our tests had no ²H, and no ¹⁴N in a molecule. Where water or a CH₃, NH₃ or NH₄ group turns, a measured coupling is an average, and can be far smaller.", "The remaining notes are on the crystal's structure and ground state.", "r²SCAN puts Eu's filled 4f levels too high, which narrows the gap of a compound of divalent Eu or closes it, and its volume can be 5% too small. It also binds trivalent Eu too weakly, by about 0.6 eV for each Eu atom beyond its usual error, in our test against measurement.", "Beside the open 4f shell of trivalent Ce, Eu or Yb, the gap in r²SCAN+rVV10 usually opens at the 4f levels, and was 4 to 8 times too narrow in our tests on five oxides.", "r²SCAN+rVV10 can choose the wrong magnetic order, or give one to a crystal that really has none."], "caution": "Some of these results are doubtful; see the notes after them.", "values": {"sites": {"N": {"Vzz_1e21_V_per_m2": -2.3, "asymmetry": 0.91, "Vzz_axis": "towards a neighbouring H", "isotope": "14N", "quadrupole_coupling_size_MHz": 1.14, "highest_NQR_line_MHz": 1.11}, "H1": {"Vzz_1e21_V_per_m2": 1.87, "asymmetry": 0.21, "isotope": "2H", "quadrupole_coupling_size_MHz": 0.129, "highest_NQR_line_MHz": 0.104}, "H2": {"Vzz_1e21_V_per_m2": 2.76, "asymmetry": 0.08, "isotope": "2H", "quadrupole_coupling_size_MHz": 0.191, "highest_NQR_line_MHz": 0.147}, "H3": {"Vzz_1e21_V_per_m2": 2.71, "asymmetry": 0.11, "isotope": "2H", "quadrupole_coupling_size_MHz": 0.187, "highest_NQR_line_MHz": 0.145}, "H4": {"Vzz_1e21_V_per_m2": 1.67, "asymmetry": 0.28, "isotope": "2H", "quadrupole_coupling_size_MHz": 0.115, "highest_NQR_line_MHz": 0.094}, "H5": {"Vzz_1e21_V_per_m2": 2.69, "asymmetry": 0.04, "isotope": "2H", "quadrupole_coupling_size_MHz": 0.186, "highest_NQR_line_MHz": 0.141}, "H6": {"Vzz_1e21_V_per_m2": 3.71, "asymmetry": 0.12, "isotope": "2H", "quadrupole_coupling_size_MHz": 0.256, "highest_NQR_line_MHz": 0.2}, "H7": {"Vzz_1e21_V_per_m2": 3.47, "asymmetry": 0.13, "isotope": "2H", "quadrupole_coupling_size_MHz": 0.24, "highest_NQR_line_MHz": 0.187}, "H8": {"Vzz_1e21_V_per_m2": 3.77, "asymmetry": 0.13, "isotope": "2H", "quadrupole_coupling_size_MHz": 0.261, "highest_NQR_line_MHz": 0.204}, "H9": {"Vzz_1e21_V_per_m2": 3.31, "asymmetry": 0.14, "isotope": "2H", "quadrupole_coupling_size_MHz": 0.229, "highest_NQR_line_MHz": 0.179}, "Eu": {"Vzz_1e21_V_per_m2": null}, "C1": {"Vzz_1e21_V_per_m2": 3.75, "asymmetry": 0.31}, "C2": {"Vzz_1e21_V_per_m2": 3.68, "asymmetry": 0.25}, "C3": {"Vzz_1e21_V_per_m2": -3.12, "asymmetry": 0.71}, "C4": {"Vzz_1e21_V_per_m2": -2.64, "asymmetry": 0.51}, "C5": {"Vzz_1e21_V_per_m2": 2.52, "asymmetry": 0.24}, "C6": {"Vzz_1e21_V_per_m2": -3.09, "asymmetry": 0.32}, "C7": {"Vzz_1e21_V_per_m2": 3.66, "asymmetry": 0.26}, "C8": {"Vzz_1e21_V_per_m2": 3.73, "asymmetry": 0.19}, "C9": {"Vzz_1e21_V_per_m2": 3.66, "asymmetry": 0.25}, "O1": {"Vzz_1e21_V_per_m2": -12.0, "asymmetry": 0.44, "isotope": "17O", "quadrupole_coupling_size_MHz": 7.4, "highest_NQR_line_MHz": 2.14}, "O2": {"Vzz_1e21_V_per_m2": -11.6, "asymmetry": 0.45, "isotope": "17O", "quadrupole_coupling_size_MHz": 7.17, "highest_NQR_line_MHz": 2.07}, "O3": {"Vzz_1e21_V_per_m2": -10.4, "asymmetry": 0.77, "isotope": "17O", "quadrupole_coupling_size_MHz": 6.41, "highest_NQR_line_MHz": 1.76}, "O4": {"Vzz_1e21_V_per_m2": -10.9, "asymmetry": 0.69, "isotope": "17O", "quadrupole_coupling_size_MHz": 6.74, "highest_NQR_line_MHz": 1.88}, "O5": {"Vzz_1e21_V_per_m2": -11.3, "asymmetry": 0.76, "isotope": "17O", "quadrupole_coupling_size_MHz": 7.02, "highest_NQR_line_MHz": 1.93}, "O6": {"Vzz_1e21_V_per_m2": 14.6, "asymmetry": 0.43, "isotope": "17O", "quadrupole_coupling_size_MHz": 9.01, "highest_NQR_line_MHz": 2.61}, "O7": {"Vzz_1e21_V_per_m2": -12.8, "asymmetry": 0.6, "isotope": "17O", "quadrupole_coupling_size_MHz": 7.93, "highest_NQR_line_MHz": 2.24}, "O8": {"Vzz_1e21_V_per_m2": -13.3, "asymmetry": 0.84, "isotope": "17O", "quadrupole_coupling_size_MHz": 8.24, "highest_NQR_line_MHz": 2.24}, "O9": {"Vzz_1e21_V_per_m2": -12.4, "asymmetry": 0.43, "isotope": "17O", "quadrupole_coupling_size_MHz": 7.65, "highest_NQR_line_MHz": 2.22}, "O10": {"Vzz_1e21_V_per_m2": -13.8, "asymmetry": 0.75, "isotope": "17O", "quadrupole_coupling_size_MHz": 8.54, "highest_NQR_line_MHz": 2.35}, "O11": {"Vzz_1e21_V_per_m2": -10.9, "asymmetry": 0.77, "isotope": "17O", "quadrupole_coupling_size_MHz": 6.75, "highest_NQR_line_MHz": 1.85}}}, "structure": {"cell": {"a": 7.596, "b": 8.03, "c": 10.493, "alpha": 104.2, "beta": 101.05, "gamma": 92.85}, "sites": [["N", "2i", 0.163, 0.1138, 0.1783], ["H", "2i", 0.1258, 0.1281, 0.2723], ["H", "2i", 0.1379, 0.3701, 0.1865], ["H", "2i", 0.1847, 0.8558, 0.1684], ["H", "2i", 0.2646, 0.6775, 0.9701], ["H", "2i", 0.3291, 0.059, 0.8526], ["H", "2i", 0.302, 0.6048, 0.3464], ["H", "2i", 0.3129, 0.6061, 0.2001], ["H", "2i", 0.3812, 0.6928, 0.7793], ["H", "2i", 0.4623, 0.6936, 0.6524], ["Eu", "2i", 0.3028, 0.3168, 0.6282], ["C", "2i", 0.009, 0.0011, 0.4285], ["C", "2i", 0.0472, 0.5008, 0.4407], ["C", "2i", 0.1778, 0.2516, 0.1302], ["C", "2i", 0.2014, 0.9563, 0.1179], ["C", "2i", 0.2416, 0.2349, 0.0127], ["C", "2i", 0.258, 0.931, 0.9963], ["C", "2i", 0.2724, 0.3908, 0.9624], ["C", "2i", 0.2814, 0.0746, 0.9456], ["C", "2i", 0.477, 0.9526, 0.5521], ["O", "2i", 0.0446, 0.4694, 0.6621], ["O", "2i", 0.0581, 0.1257, 0.6662], ["O", "2i", 0.094, 0.1365, 0.4205], ["O", "2i", 0.2103, 0.472, 0.4559], ["O", "2i", 0.2278, 0.5315, 0.0266], ["O", "2i", 0.2901, 0.7774, 0.9276], ["O", "2i", 0.3434, 0.3735, 0.8622], ["O", "2i", 0.3588, 0.6686, 0.2943], ["O", "2i", 0.385, 0.0258, 0.6316], ["O", "2i", 0.4376, 0.6224, 0.7121], ["O", "2i", 0.4637, 0.1919, 0.4519]], "relaxed_in": "r²SCAN+rVV10", "starting_structure": "a measured one from the Crystallography Open Database"}, "ground_state": {"method": "r²SCAN+rVV10", "program": "dft", "energy_above_hull_meV_per_atom": 115, "magnetic_order": "ferromagnetic", "kind_of_order_is_decided_in_this_method": false}, "notes_on_the_results": {"notes": ["In 10²¹ V/m², Vzz comes out as −7.94 (asymmetry 0.72) at Eu. That isn't given as a value, since the f shell isn't half full, and this calculation can't be relied on for which of its orbitals are filled.", "By Löwdin's projections, N's p orbital along the axis of Vzz holds 1.37 electrons, and the two across it 1.26 each on average. These counts move charge from anions to cations, so they compare only between sites with like neighbours, and to about 0.03 electron. In our tests an imbalance of under 0.2 electron followed the gradient poorly.", "Where the asymmetry is near 1, Vzz's sign and axis say little.", "The remaining notes are on the crystal's structure and ground state.", "Its Eu has a moment of about 6 μB, which marks it as trivalent, or nearly so. The real trivalent ion has no moment in its ground state, since its orbital moment, which is left out here, cancels its spin. r²SCAN+rVV10 also puts its one empty majority-spin 4f level at or just above the Fermi level, which closes any real gap or makes it far too narrow.", "The magnetic order is undecided, since the lowest states are too close to rank with confidence."]}, "run_times": {"this_property": ["r²SCAN+rVV10 single point with electric field gradients (62 atoms, 80 k-points, spin-polarised): 4.2 min on 16 vCPUs (AMD EPYC).", "r²SCAN+rVV10 single point (62 atoms, 80 k-points, spin-polarised): 4.8 min on 16 vCPUs (AMD EPYC).", "Together these used 2.4 vCPU-hours."]}}